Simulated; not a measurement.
{"material": "amorphous SiO₂/largely crystalline HfO₂ with an oxide layer of 50% P and 50% Tc", "family": "dipole layers between amorphous silica and largely crystalline hafnia", "design": {"dopant": "P", "codopant": "Tc", "share": 50}, "added_cations_1e14_per_cm2": {"P": 3.63, "Tc": 3.63}, "method": "Learned potentials made this structure. NEP89 quenched the two films, and PET-MAD relaxed them, and then, with every mass set to 25 u, melted the middle of the stack at 5000 K, held it at 3200 K for 4.5 ps, cooled it to 1400 K in 9 ps and then to 100 K, and relaxed it. r²SCAN at 500 eV (PAW, Γ point, dipole correction) then relaxed it for up to 12 steps, towards 0.12 eV/Å. Atoms tagged 0 stayed where the potentials put them, and those tagged 2 moved as one body. The undoped stacks' and crystalline oxides' values were calculated beforehand in the DFT code, with the same PAW files. A threshold shift is the vacuum step of a blank, which is the same stack with a layer of HfO₂, less this stack's. In trials with P alone, no chain of bonds joined the silica to the hafnia in 3 of 16 cells. The shift of such a cell is that of two separate faces with the oxide between them, and not of a bonded gate stack. In trials with Tc alone, no chain of bonds joined the silica to the hafnia in 8 of 11 cells. The shift of such a cell is that of two separate faces with the oxide between them, and not of a bonded gate stack.", "check_against_measurements": "This method missed its check: for six elements, differences between mean shifts were 0.32 V off, where 0.25 was allowed and predicting no change gives 0.44. That supports a large change's direction, and not its size. The other quantities are unchecked. No measured shift was compared for P. No measured shift was compared for Tc.", "limits": "There is no silicon channel, gate metal or fixed charge, and the layer was put at the interface by hand. The potentials have no explicit long-range electrostatics. PET-MAD's energies favour large dipoles more than r²SCAN's do, so it probably exaggerates differences between layers. The slab's free faces can set its gap. The melt's height is fixed by an assumed volume for each oxide, which the added thickness mostly repeats.", "note": "This is one small glass. Its step scatters from glass to glass by 0.6 to 1.2 V, depending on the layer, so only the mean of many is a prediction. A state's shares are as the DFT code divides it among the atoms, and another division would give other shares.", "zero_of_the_shifts": "The blank only adds HfO₂ to HfO₂, which should shift nothing, yet its vacuum step lies 0.26 ± 0.05 V from that of the stack with no layer, for an unknown cause. So the zero of these shifts is unsure by about that much, and those from the blank were mostly more negative than the measured ones.", "left_out_of_the_mean_because": "the gap was under 0.2 eV", "r2SCAN": {"vacuum_step_hafnia_less_silica_eV": -0.182, "slab_gap_eV": 0.066, "highest_filled_state_shares": {"O": 0.96, "Si": 0.0, "Hf": 0.04, "Tc": 0.0, "P": 0.0}, "lowest_empty_state_shares": {"O": 0.5, "Si": 0.0, "Hf": 0.01, "Tc": 0.48, "P": 0.0}, "threshold_shift_V": -1.445, "largest_force_left_eV_per_angstrom": 0.765, "dopants": {"P": {"effective_coordination_number": 3.96, "oxygen_bond_angstrom": 1.538, "share_of_its_oxygens_on_Si": 0.06, "share_of_its_oxygens_on_Hf": 0.69}, "Tc": {"effective_coordination_number": 4.02, "oxygen_bond_angstrom": 1.748, "share_of_its_oxygens_on_Si": 0.06, "share_of_its_oxygens_on_Hf": 0.24}}, "Si_O_Si_bridges": 47, "oxygens_on_one_Si": 2, "O_O_bonds": 0}, "structure_from_the_learned_potentials": {"cell_angstrom": [10.5, 10.5, 32.0], "elements": "O O O Si O Si Si Si O O O O O O Si O Si Si O O O O O O Si O Si O O Si Si Si O Si O O O Si Si O O O O O O O O Si O O O Si O Si O O O O O O Si O Si O Si O Si O Si O Si O O O O O O O Hf O O O O O O Hf Hf Hf O Hf O Hf O O Hf O O O O O O O O O O Hf O O Hf O O O O Hf O Hf Hf O O O O Hf O Hf O O Hf O O O Hf Hf O O Hf Hf Hf Hf O Hf Hf O O Hf Tc O O Tc P O Tc P O O O O O O O O O O O P O O O O O O O O O Tc P O", "tags": "10100011111111100111100011000101010111110011101110101110000000100111000011211211212212221111122212121121122211221111222221211221111121222221222111111111111111111111111111111111", "positions_angstrom": [[5.475, 8.1, 11.694], [4.009, 0.845, 6.04], [1.068, 1.404, 12.158], [4.506, 9.771, 6.155], [3.148, 3.468, 6.508], [2.521, 4.906, 7.104], [2.745, 6.1, 9.699], [9.013, 2.97, 9.54], [5.25, 10.403, 12.807], [9.536, 5.699, 11.286], [9.152, 2.255, 12.7], [10.119, 8.9, 13.26], [1.578, 5.275, 10.459], [8.271, 6.907, 13.207], [5.119, 1.451, 12.403], [4.399, 2.02, 8.4], [7.486, 9.611, 6.347], [4.528, 1.014, 9.721], [3.505, 1.543, 12.718], [5.565, 10.209, 9.771], [5.486, 8.234, 14.328], [7.993, 0.663, 6.205], [10.472, 0.589, 6.59], [8.596, 8.468, 5.932], [5.928, 8.982, 12.959], [6.864, 6.06, 11.005], [9.773, 7.464, 6.488], [3.448, 8.718, 5.444], [9.188, 4.302, 8.618], [2.436, 0.603, 11.879], [3.411, 1.947, 7.103], [8.099, 5.801, 12.043], [0.634, 7.739, 5.599], [0.08, 2.65, 12.006], [2.069, 1.305, 7.761], [2.014, 9.528, 12.245], [1.134, 6.865, 12.489], [8.637, 8.417, 13.65], [0.605, 5.503, 11.736], [7.778, 2.98, 10.607], [2.666, 6.396, 6.396], [0.243, 10.16, 8.986], [0.048, 8.395, 10.746], [3.063, 0.54, 10.349], [0.639, 4.091, 12.573], [9.349, 5.873, 6.416], [7.518, 9.322, 12.936], [0.773, 8.448, 12.21], [2.002, 7.539, 9.293], [8.902, 1.745, 8.484], [5.202, 1.928, 10.857], [9.834, 4.478, 7.129], [4.048, 6.216, 10.676], [7.726, 2.923, 12.261], [10.364, 2.819, 10.407], [1.863, 9.152, 7.284], [10.144, 7.732, 8.065], [6.03, 9.548, 5.574], [9.42, 3.087, 6.324], [0.948, 4.583, 7.278], [9.185, 1.55, 6.884], [3.348, 5.159, 8.461], [5.52, 6.89, 10.646], [7.209, 9.273, 7.91], [2.166, 7.961, 6.17], [6.43, 2.234, 12.973], [0.558, 8.461, 9.216], [7.744, 4.438, 12.807], [1.078, 0.036, 7.646], [4.611, 9.432, 7.753], [5.838, 8.989, 8.708], [5.655, 7.423, 9.096], [7.61, 3.566, 17.831], [9.556, 8.773, 20.844], [1.71, 4.261, 26.504], [5.956, 2.863, 20.724], [6.625, 9.274, 20.123], [4.149, 0.752, 26.553], [8.431, 10.428, 20.252], [10.001, 2.623, 17.965], [1.746, 2.514, 24.547], [2.47, 6.062, 19.008], [1.709, 0.761, 26.5], [6.962, 7.756, 26.504], [5.762, 1.046, 22.774], [5.587, 4.255, 25.03], [0.339, 4.258, 25.028], [8.255, 6.004, 26.128], [3.377, 3.076, 21.555], [7.112, 2.496, 22.417], [3.377, 0.926, 15.257], [4.668, 4.559, 21.012], [5.881, 7.587, 22.896], [4.152, 4.254, 26.554], [5.587, 0.753, 25.031], [9.4, 0.757, 26.556], [4.28, 9.405, 16.992], [1.748, 9.506, 24.546], [7.447, 9.247, 17.425], [9.403, 4.256, 26.554], [8.405, 1.274, 21.651], [0.499, 0.658, 22.866], [9.718, 2.509, 24.738], [3.997, 9.491, 21.676], [5.748, 4.344, 22.836], [8.253, 9.504, 26.129], [9.723, 9.509, 24.74], [4.47, 2.504, 24.74], [4.283, 1.108, 21.422], [8.29, 4.258, 22.105], [6.997, 6.006, 24.545], [9.721, 6.006, 24.735], [0.523, 8.115, 22.763], [0.936, 1.537, 19.135], [7.28, 1.037, 19.024], [10.047, 4.503, 21.222], [8.252, 2.506, 26.131], [4.472, 9.503, 24.738], [6.998, 9.5, 24.547], [6.962, 4.258, 26.501], [1.711, 7.755, 26.498], [6.024, 2.569, 18.586], [1.748, 6.003, 24.542], [5.793, 10.21, 18.235], [10.036, 0.264, 19.229], [4.472, 6.004, 24.738], [0.336, 0.76, 25.03], [0.511, 2.853, 20.649], [3.01, 0.859, 22.99], [1.612, 5.244, 16.704], [1.947, 9.749, 22.261], [1.594, 2.309, 22.414], [9.403, 7.754, 26.55], [3.858, 3.773, 16.472], [0.339, 7.755, 25.026], [5.59, 7.753, 25.031], [3.003, 6.003, 26.126], [3.002, 2.505, 26.129], [4.152, 7.753, 26.554], [7.109, 5.972, 22.525], [3.003, 9.502, 26.128], [6.995, 2.504, 24.548], [6.959, 0.755, 26.501], [5.331, 8.125, 21.063], [4.892, 6.603, 15.185], [2.148, 3.318, 18.454], [6.573, 7.172, 16.359], [3.048, 4.591, 17.677], [9.992, 7.626, 21.715], [3.557, 6.378, 21.188], [0.11, 6.381, 16.723], [7.783, 8.031, 16.576], [1.946, 8.208, 20.48], [8.895, 7.22, 17.252], [5.743, 5.241, 14.736], [3.547, 6.522, 14.181], [0.849, 7.522, 17.693], [2.046, 0.739, 20.708], [6.134, 6.083, 20.778], [4.665, 0.861, 19.467], [0.568, 4.068, 22.886], [5.588, 1.352, 17.142], [8.75, 7.101, 22.446], [2.927, 7.18, 19.972], [8.428, 8.584, 15.257], [1.949, 0.544, 17.593], [0.114, 6.872, 15.134], [4.574, 4.221, 18.946], [9.525, 4.778, 16.833], [4.171, 7.884, 19.356], [1.942, 9.153, 15.485], [4.126, 6.318, 16.741], [9.304, 4.617, 19.308], [2.883, 10.258, 16.329], [9.11, 3.844, 18.006], [0.063, 6.425, 20.951]]}, "structure_after_r2SCAN": {"cell_angstrom": [10.5, 10.5, 32.0], "elements": "O O O Si O Si Si Si O O O O O O Si O Si Si O O O O O O Si O Si O O Si Si Si O Si O O O Si Si O O O O O O O O Si O O O Si O Si O O O O O O Si O Si O Si O Si O Si O Si O O O O O O O Hf O O O O O O Hf Hf Hf O Hf O Hf O O Hf O O O O O O O O O O Hf O O Hf O O O O Hf O Hf Hf O O O O Hf O Hf O O Hf O O O Hf Hf O O Hf Hf Hf Hf O Hf Hf O O Hf Tc O O Tc P O Tc P O O O O O O O O O O O P O O O O O O O O O Tc P O", "tags": "10100011111111100111100011000101010111110011101110101110000000100111000011211211212212221111122212121121122211221111222221211221111121222221222111111111111111111111111111111111", "positions_angstrom": [[5.575, 8.07, 11.748], [4.009, 0.845, 6.04], [1.095, 1.359, 12.143], [4.506, 9.771, 6.155], [3.148, 3.468, 6.508], [2.521, 4.906, 7.104], [2.778, 6.107, 9.7], [9.027, 2.969, 9.54], [5.402, 10.417, 12.755], [9.597, 5.667, 11.279], [9.18, 2.268, 12.693], [10.28, 8.883, 13.25], [1.622, 5.254, 10.439], [8.382, 6.93, 13.186], [5.155, 1.459, 12.41], [4.399, 2.02, 8.4], [7.486, 9.611, 6.347], [4.544, 1.024, 9.723], [3.544, 1.449, 12.759], [5.579, 10.216, 9.768], [5.821, 8.356, 14.376], [7.993, 0.663, 6.205], [10.472, 0.589, 6.59], [8.596, 8.468, 5.932], [6.12, 9.027, 12.92], [6.934, 6.071, 10.992], [9.773, 7.464, 6.488], [3.448, 8.718, 5.444], [9.188, 4.302, 8.618], [2.471, 0.567, 11.87], [3.411, 1.947, 7.103], [8.166, 5.809, 12.039], [0.634, 7.739, 5.599], [0.116, 2.616, 11.991], [2.069, 1.305, 7.761], [2.116, 9.477, 12.197], [1.215, 6.817, 12.477], [8.788, 8.435, 13.617], [0.662, 5.46, 11.725], [7.799, 3.007, 10.614], [2.666, 6.396, 6.396], [0.243, 10.16, 8.986], [0.1, 8.36, 10.739], [3.084, 0.549, 10.338], [0.706, 4.047, 12.552], [9.349, 5.873, 6.416], [7.705, 9.357, 12.859], [0.879, 8.4, 12.174], [2.03, 7.535, 9.271], [8.902, 1.745, 8.484], [5.196, 1.949, 10.865], [9.834, 4.478, 7.129], [4.083, 6.236, 10.683], [7.758, 2.951, 12.267], [10.382, 2.797, 10.396], [1.863, 9.152, 7.284], [10.144, 7.732, 8.065], [6.03, 9.548, 5.574], [9.42, 3.087, 6.324], [0.948, 4.583, 7.278], [9.185, 1.55, 6.884], [3.348, 5.159, 8.461], [5.571, 6.887, 10.656], [7.209, 9.273, 7.91], [2.166, 7.961, 6.17], [6.448, 2.278, 12.967], [0.58, 8.457, 9.202], [7.786, 4.464, 12.828], [1.078, 0.036, 7.646], [4.611, 9.432, 7.753], [5.838, 8.989, 8.708], [5.655, 7.423, 9.096], [8.293, 3.806, 18.242], [10.229, 8.944, 21.073], [2.526, 4.632, 26.79], [6.661, 3.202, 20.968], [7.392, 9.471, 20.346], [4.965, 1.123, 26.84], [9.169, 10.637, 20.429], [10.691, 2.964, 18.341], [2.561, 2.886, 24.834], [3.302, 6.759, 19.07], [2.525, 1.132, 26.787], [7.778, 8.127, 26.791], [6.514, 1.42, 23.084], [6.402, 4.626, 25.317], [1.154, 4.629, 25.315], [9.071, 6.376, 26.415], [4.114, 3.524, 21.835], [7.898, 2.805, 22.688], [4.314, 1.483, 15.346], [5.484, 4.927, 21.284], [6.836, 7.971, 23.178], [4.968, 4.625, 26.841], [6.402, 1.125, 25.318], [10.215, 1.128, 26.843], [4.628, 9.756, 17.156], [2.563, 9.877, 24.833], [7.43, 9.066, 17.347], [10.218, 4.627, 26.84], [9.03, 1.508, 21.783], [1.275, 1.042, 23.138], [10.534, 2.88, 25.025], [4.783, 9.856, 22.038], [6.537, 4.698, 23.099], [9.069, 9.875, 26.416], [10.539, 9.88, 25.027], [5.286, 2.875, 25.027], [5.033, 1.519, 21.765], [9.048, 4.5, 22.365], [7.812, 6.378, 24.831], [10.537, 6.378, 25.021], [1.318, 8.463, 22.959], [1.64, 1.931, 19.491], [8.014, 1.052, 19.039], [10.81, 4.968, 21.542], [9.068, 2.877, 26.418], [5.287, 9.874, 25.025], [7.814, 9.872, 24.834], [7.777, 4.629, 26.787], [2.527, 8.126, 26.784], [6.782, 2.584, 18.865], [2.563, 6.374, 24.828], [6.239, 10.21, 18.546], [10.864, 0.534, 19.537], [5.288, 6.375, 25.024], [1.151, 1.131, 25.317], [1.128, 3.21, 21.01], [3.774, 1.268, 23.302], [2.167, 5.695, 17.061], [2.731, 10.153, 22.585], [2.337, 2.722, 22.712], [10.219, 8.125, 26.837], [4.205, 3.955, 16.853], [1.154, 8.126, 25.312], [6.406, 8.124, 25.318], [3.818, 6.374, 26.413], [3.817, 2.877, 26.416], [4.967, 8.124, 26.841], [7.946, 6.261, 22.82], [3.819, 9.874, 26.415], [7.811, 2.876, 24.834], [7.774, 1.126, 26.787], [6.1, 8.461, 21.44], [5.104, 6.833, 15.258], [2.66, 4.038, 19.011], [7.08, 6.895, 16.106], [3.727, 5.009, 18.068], [10.942, 7.853, 21.839], [4.421, 6.949, 21.247], [0.637, 6.686, 17.015], [8.071, 7.96, 16.51], [2.766, 8.806, 20.626], [9.25, 7.389, 17.285], [5.485, 5.407, 14.488], [3.561, 7.157, 14.71], [1.092, 7.839, 18.146], [2.847, 1.199, 21.014], [6.925, 6.423, 21.097], [5.493, 1.09, 19.869], [1.351, 4.497, 23.17], [6.017, 1.463, 17.489], [9.824, 6.958, 22.481], [3.755, 7.814, 20.081], [8.68, 8.64, 15.231], [2.875, 1.515, 17.826], [0.722, 7.318, 15.482], [5.202, 4.684, 19.186], [10.148, 5.037, 17.106], [5.021, 8.576, 19.514], [2.334, 10.241, 15.746], [4.729, 6.495, 16.95], [9.999, 5.034, 19.602], [3.59, 11.042, 16.517], [9.778, 4.169, 18.365], [1.193, 6.773, 21.044]]}, "run_times": ["melt and quench of 2 cells with the learned potential PET-MAD, 64 runs (176 atoms): 3,109 to 8,227 s each on 4 vCPUs (AMD EPYC, Intel Xeon).", "r²SCAN relaxation, 126 runs (176 atoms): 161 to 2,006 s each on 16 vCPUs (AMD EPYC, Intel Xeon).", "HSE06 single point, 3 runs (176 atoms): 823 to 1,023 s each on 16 vCPUs (AMD EPYC)."]}